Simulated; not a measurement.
{"formula": "C9H16N2O7S", "space_group": "P2_1", "property": "spin–orbit splittings at the band edges", "method": {"name": "r²SCAN with spin–orbit coupling", "program": "dft", "known_error": "In our tests on 11 semiconductors with no atom heavier than tellurium, r²SCAN's split-off energies were typically 5% under the measured ones (in Carrier and Wei, arXiv:cond-mat/0403409), while its gaps are usually too narrow, and its spin splittings have had only one test against measurement (Sakano et al., arXiv:1205.3005)."}, "notes": ["The bands, and so the gap, were made self-consistent with spin–orbit coupling, with no atom moved.", "Coordinates of k are in the reciprocal axes of the conventional cell.", "The remaining notes are on the crystal's structure and ground state.", "In a crystal of molecules, the gap in r²SCAN+rVV10 was typically 35 to 45% narrower than by G₀W₀ in our tests."], "structure": {"cell": {"a": 6.072, "b": 6.622, "c": 16.689, "beta": 99.79}, "sites": [["C", "2a", 0.0141, -0.0211, 0.4155], ["C", "2a", 0.0049, 0.6008, 0.6606], ["C", "2a", 0.0031, 1, 0.7775], ["C", "2a", 0.1517, 0.0412, 0.2838], ["C", "2a", 0.1475, 0.7574, 0.6787], ["C", "2a", 0.189, 0.0853, 0.843], ["C", "2a", 0.3, 0.8348, 0.6253], ["C", "2a", 0.336, 0.9139, 0.8167], ["C", "2a", 0.5118, 0.6251, 0.4093], ["H", "2a", 0.1097, 1.1082, 0.2237], ["H", "2a", -0.0642, 0.0485, 0.4624], ["H", "2a", 0.0084, 0.1963, 0.9268], ["H", "2a", 0.1141, 0.9584, 0.9494], ["H", "2a", 0.0461, 1.004, 0.0894], ["H", "2a", 0.1897, 0.946, 0.4385], ["H", "2a", 0.0667, 0.3324, 0.5996], ["H", "2a", 0.3211, 0.0892, 0.3104], ["H", "2a", 0.1584, 0.877, 0.2783], ["H", "2a", 0.2928, 0.9263, 0.1094], ["H", "2a", 0.2448, 0.233, 0.8251], ["H", "2a", 0.2788, 0.1586, 0.9665], ["H", "2a", 0.3499, 0.55, 0.399], ["H", "2a", 0.4154, 0.1181, 0.5267], ["H", "2a", 0.496, 0.7811, 0.3889], ["H", "2a", 0.494, 0.9567, 0.7985], ["O", "2a", 0.1456, 0.8956, 0.0781], ["O", "2a", 0.1934, 0.5324, 0.2451], ["O", "2a", 0.1628, 0.6789, 0.9131], ["O", "2a", 0.3422, 0.0318, 0.6395], ["O", "2a", 0.378, 0.7377, 0.5751], ["O", "2a", 0.4485, 0.2848, 0.0468], ["O", "2a", 0.4491, 0.5341, 0.8441], ["N", "2a", 0.1455, 0.0976, 0.9265], ["N", "2a", 0.1508, 0.8712, 0.7505], ["S", "2a", 0.381, 0.7076, 0.8881]], "relaxed_in": "r²SCAN+rVV10", "starting_structure": "a measured one from the Crystallography Open Database"}, "values": {"r²SCAN_gap_without_the_coupling_eV": 3.95, "r²SCAN_gap_with_the_coupling_eV": 3.95, "valence_top_at": "near k = (0, 0.42, 0.46)", "conduction_bottom_at": "zone-boundary point k = (0.5, 0, −0.5)", "valence_spin_splitting_meV": 0, "conduction_spin_splitting_meV": 0, "conduction_spin_splitting_coefficient_α_eV_Å": "under 0.05"}, "ground_state": {"method": "r²SCAN+rVV10", "program": "dft", "energy_above_hull_meV_per_atom": 209, "magnetic_order": "none"}, "notes_on_the_results": {"notes": ["Without the coupling, neither edge is a threefold level that lies clear of the other bands, so no split-off energy is given.", "Spins at the valence edge: the band's two branches lie within 1 meV of each other. The edge lies 0.081 Å⁻¹ from the zone-boundary point k = (0, 0.5, 0.5), where time reversal makes them meet, and 2.8 meV higher than the band there. That is more than the splitting, so the edge has been moved by something else, and no linear coefficient describes it.", "Spins at the conduction edge: the band's two branches lie within 1 meV of each other. Near the zone-boundary point k = (0.5, 0, −0.5) they have no splitting that is linear in k, or one with a coefficient under 0.05 eV Å."]}, "run_times": {"this_property": ["r²SCAN single point, 2 runs (70 atoms): 8 s (18 k-points) and 25 s (60 k-points) on 16 vCPUs (AMD EPYC).", "r²SCAN single point with band energies, 3 runs (70 atoms, 18 k-points): from 26 s (bands at 9 k-points) to 39 s (bands at 43 k-points) on 16 vCPUs (AMD EPYC), summing to 1.7 min.", "r²SCAN+SOC single point with band energies (70 atoms, 18 k-points, with a search for the band edges over many further k-points): 5.1 min on 16 vCPUs (Intel Xeon).", "Together these used 2.0 vCPU-hours."]}}